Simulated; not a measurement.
{"formula": "C15H14O2S", "space_group": "P-1", "property": "refractive index and optical absorption", "method": {"name": "r²SCAN+rVV10 by independent particles, moved to HSE06's gap, without excitons, local fields, phonons or spin–orbit coupling", "program": "dft", "known_error": "In our tests on three crystals of molecules or rare-gas atoms the refractive index was 6 to 9% too high, partly because their relaxed cells are denser than the measured ones."}, "notes": ["Local fields, which are strong in a molecule or a molecular ion, would lower the index most along its bonds, and can halve the birefringence, though they hardly changed a carbonate's.", "The onsets rest on HSE06's gap, which is too narrow in such crystals, and leave out excitons, which lower a real edge and so take back much of that error, or reverse it. In our two tests, that gap lay 0.3 and 0.4 eV above the measured edge of absorption.", "Coordinates of k are in the reciprocal axes of the conventional cell.", "The remaining notes are on the crystal's structure and ground state.", "In a crystal of molecules, the gap in r²SCAN+rVV10 was typically 35 to 45% narrower than by G₀W₀ in our tests."], "structure": {"cell": {"a": 7.264, "b": 7.734, "c": 12.103, "alpha": 97.98, "beta": 92.53, "gamma": 116.44}, "sites": [["C", "2i", 0.155, 0.048, 0.3537], ["C", "2i", 0.1562, 0.2115, 0.3167], ["C", "2i", 0.1765, 0.9093, 0.2778], ["C", "2i", 0.1818, 0.2365, 0.2063], ["C", "2i", 0.2034, 0.929, 0.165], ["C", "2i", 0.2091, 0.0989, 0.1301], ["C", "2i", 0.2211, 0.7745, 0.0929], ["C", "2i", 0.2579, 0.7581, 0.9843], ["C", "2i", 0.2704, 0.5829, 0.931], ["C", "2i", 0.267, 0.6835, 0.7381], ["C", "2i", 0.2756, 0.7308, 0.5323], ["C", "2i", 0.2843, 0.5575, 0.8098], ["C", "2i", 0.2839, 0.632, 0.6282], ["C", "2i", 0.3166, 0.4078, 0.7512], ["C", "2i", 0.3497, 0.2498, 0.7915], ["H", "2i", 0.135, 0.0294, 0.4402], ["H", "2i", 0.1365, 0.3208, 0.3745], ["H", "2i", 0.1705, 0.7783, 0.304], ["H", "2i", 0.1484, 0.6344, 0.4666], ["H", "2i", 0.183, 0.3632, 0.1769], ["H", "2i", 0.2, 0.6502, 0.1328], ["H", "2i", 0.2064, 0.1389, 0.8147], ["H", "2i", 0.2443, 0.2465, 0.0095], ["H", "2i", 0.2415, 0.8091, 0.7665], ["H", "2i", 0.252, 0.8583, 0.5626], ["H", "2i", 0.2799, 0.8728, 0.9372], ["H", "2i", 0.4046, 0.177, 0.7268], ["H", "2i", 0.4194, 0.7813, 0.4934], ["H", "2i", 0.4632, 0.3107, 0.8662], ["O", "2i", 0.2406, 0.1224, 0.0243], ["O", "2i", 0.269, 0.4594, 0.9873], ["S", "2i", 0.323, 0.4251, 0.6119]], "relaxed_in": "r²SCAN+rVV10", "starting_structure": "a measured one from the Crystallography Open Database"}, "values": {"refractive_index_at_long_wavelengths": 1.93, "electronic_permittivity": 3.72, "refractive_index_at_589_nm": 2.08, "refractive_index_at_589_nm_by_polarisation": {"nearly perpendicular to the bc plane": 1.56, "at 36° from b": 2.02, "at 44° from c": 2.54}, "birefringence_at_long_wavelengths": 0.706, "birefringence_at_589_nm": 0.982, "abbe_number": null, "onset_of_direct_absorption_at_1_per_μm_eV": 2.76, "onset_above_band_gap_eV": 0.03, "onset_of_direct_absorption_at_10_per_μm_eV": 3.02, "direct_absorption_at_589_nm_per_μm": 0, "efficiency_of_an_ideal_solar_cell_0.5_μm_thick_by_direct_absorption_percent": 7.4}, "ground_state": {"method": "r²SCAN+rVV10", "program": "dft", "energy_above_hull_meV_per_atom": 173, "magnetic_order": "none"}, "notes_on_the_results": {"notes": ["Every transition is moved up by 0.65 eV, which makes the least direct gap 2.74 eV, as in HSE06. That is also its band gap, to within 0.02 eV.", "The transition across r²SCAN+rVV10's least direct gap, at a point near k = (−0.38, 0.34, 0.41), is weak: its Kane energy 2|p|²/m is 0.02 eV, as a mean over polarisations. The first transition at that point whose mean Kane energy is 1 eV or more lies 0.42 eV higher.", "Some polarisation reaches 1 per μm at 2.74 eV, and at 4.09 eV all of them do, a spread of 1.35 eV. The first polarisation lies at 15° from b and the last at 32° from a, 49° apart.", "Up to 10 eV, the mean ε₂, smoothed by 0.1 eV, has peaks of 6.1 at 3.2 eV, 2.6 at 4.1 eV, 3.1 at 5.8 eV and 1.5 at 8.9 eV.", "The mean index rises by 0.1975 from 656 to 486 nm, for an Abbe number of 5.5, which doesn't count, since the crystal absorbs at or near those wavelengths.", "Sunlight (AM1.5G) offers 3.8 mA/cm² above the band gap of 2.73 eV, of which a film 500 nm thick on a mirror, with no reflection at its front, absorbs 3.3. With only the radiative loss of a perfect absorber with that gap, a film's efficiency would be 7.4%.", "The remaining notes are on the crystal's structure and ground state.", "Its volume ends 8% smaller than in the measured structure from which it began. The calculation leaves out thermal and zero-point expansion."]}, "run_times": {"this_property": ["HSE06 single point with band energies (64 atoms, 18 k-points, bands at 8 k-points): 77 s on 32 vCPUs (Intel Xeon).", "r²SCAN+rVV10 single point with independent-particle optics (64 atoms, 32 k-points, 16-point k-mesh for the optics, 241 bands, k·p interpolation between the k-points): 75 s on 16 vCPUs (Intel Xeon).", "r²SCAN+rVV10 single point with independent-particle optics (64 atoms, 32 k-points, 1 k-point for the optics, 82 empty bands): 40 s on 16 vCPUs (Intel Xeon).", "Together these used 72 vCPU-minutes."]}}